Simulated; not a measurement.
{"formula": "LiPbYS3", "space_group": "C2/m", "property": "refractive index and optical absorption", "method": {"name": "r²SCAN by independent particles, moved to HSE06's gap, without excitons, local fields, phonons or spin–orbit coupling", "program": "dft", "known_error": "In our tests on 54 crystals with direct gaps over 1.2 eV, it missed the refractive index measured below the gap by 3% on average, while Abbe numbers were about a quarter too high, and absorption near the edge was often only half the measured."}, "notes": ["If p, d or f levels of Pb form a band edge, spin–orbit coupling mixes them, which can shrink the spread between polarisations.", "The onsets share the error of HSE06's gap. In our tests on 56 compounds of Tl, Pb or Bi, HSE06 without spin–orbit coupling missed the measured gap by 0.5 eV on average, and was usually too wide.", "Coordinates of k are in the reciprocal axes of the conventional cell.", "The remaining notes are on the crystal's structure and ground state.", "Without spin–orbit coupling, the gap in r²SCAN of a compound of Pb, Bi or Po can be far wider than the real one, as it is in PbTe and Bi₂Te₃.", "With spin–orbit coupling a gap in r²SCAN is usually too narrow, so it needn't be nearer the real one than the gap without."], "caution": "Some of these results are doubtful; see the notes after them.", "structure": {"cell": {"a": 16.938, "b": 3.936, "c": 8.351, "beta": 104.03}, "sites": [["Li", "4i", 0.0008, 0, 0.6968], ["Pb", "4i", 0.3675, 0, 0.938], ["Y", "4i", 0.3348, 0, 0.412], ["S", "2a", 0, 0, 0], ["S", "2d", 0, 0.5, 0.5], ["S", "4i", 0.1676, 0, 0.3596], ["S", "4i", 0.172, 0, 0.8136]], "relaxed_in": "r²SCAN", "starting_structure": "a calculated one from the Open Quantum Materials Database"}, "values": {"refractive_index_at_long_wavelengths": 2.66, "electronic_permittivity": 7.05, "refractive_index_at_589_nm": 2.88, "refractive_index_at_589_nm_by_polarisation": {"at 3° from c": 2.74, "along b": 2.94, "nearly perpendicular to the bc plane": 2.96}, "birefringence_at_long_wavelengths": 0.151, "birefringence_at_589_nm": 0.215, "abbe_number": null, "onset_of_direct_absorption_at_1_per_μm_eV": 2.79, "onset_above_band_gap_eV": 0.45, "onset_of_direct_absorption_at_10_per_μm_eV": 3.5, "direct_absorption_at_589_nm_per_μm": 0, "efficiency_of_an_ideal_solar_cell_0.5_μm_thick_by_direct_absorption_percent": 6.9}, "ground_state": {"method": "r²SCAN", "program": "dft", "energy_above_hull_meV_per_atom": 29, "magnetic_order": "none"}, "notes_on_the_results": {"notes": ["Every transition is moved up by 0.39 eV, which makes the least direct gap 2.53 eV, as in HSE06. The band gap in HSE06 is 2.34 eV, and without phonons nothing is absorbed between the two.", "The transition across r²SCAN's least direct gap, at the zone-boundary point k = (1, 0, 0), is allowed: its Kane energy 2|p|²/m is 1.18 eV, as a mean over polarisations.", "Some polarisation reaches 1 per μm at 2.55 eV, and at 3.26 eV all of them do, a spread of 0.70 eV. The first polarisation lies at 5° from a and the last along b, 90° apart.", "Up to 10 eV, the mean ε₂, smoothed by 0.1 eV, has a peak of 15 at 4.4 eV.", "The mean index rises by 0.2244 from 656 to 486 nm, for an Abbe number of 8.4, which doesn't count, since the crystal absorbs at or near those wavelengths.", "Sunlight (AM1.5G) offers 8.4 mA/cm² above the band gap of 2.34 eV, of which a film 500 nm thick on a mirror, with no reflection at its front, absorbs 3.7 by direct transitions. With only the radiative loss of a perfect absorber with that gap, a film's efficiency would be 6.9%.", "Spin–orbit coupling, which is left out, narrows the least direct gap by 0.28 eV, and may move the onsets by as much."]}, "run_times": {"this_property": ["HSE06 single point with band energies (12 atoms, 36 k-points, bands at 4 k-points): 14 s on 16 vCPUs (Intel Xeon).", "r²SCAN single point with independent-particle optics (12 atoms, 80 k-points, 107 bands, k·p interpolation between the k-points): 93 s on 4 vCPUs (Intel Xeon).", "r²SCAN single point with independent-particle optics (12 atoms, 80 k-points, 1 k-point for the optics, 31 empty bands): 31 s on 4 vCPUs (Intel Xeon).", "Together these used 12 vCPU-minutes."]}}